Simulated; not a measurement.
{"formula": "MoCr2Ir5", "space_group": "Fmm2", "property": "magnetic ground state among collinear orders", "method": {"name": "r²SCAN", "program": "dft", "known_error": "On metals of V to Ni other than oxides and halides in our tests, it told rightly whether a magnet has a net moment or is an antiferromagnet in 82 of 96, made strong magnets' net moments 14% too large on average, and gave moments to 13 of 22 that have no magnetic order. Its competing phases and elements may have used any of our builds. Put on one zero, their energies agreed within 0.13 meV per atom in nine of ten, but about one magnetic run in fifty ended in another state."}, "notes": ["The moments are spins alone, and a site's is that within a sphere whose radius is about 0.4 of its atom's shortest bond.", "The values with spin–orbit coupling rest on a further run, with no atom moved and the spins started along c. All the others leave it out.", "r²SCAN puts the magnetic metals Cr, Fe and Co too low in energy beside many of their compounds, so one that has been made can seem unstable, most of all where that element is among its competing phases.", "Plain r²SCAN's moments in the antiferromagnetic metals that we tested were about right where the measured ones are large, but 1 to 2 μB too high where those are about 2 μB or less. Plain r²SCAN also gives moments, small or large, to many metals that have no magnetic order."], "caution": "Some of these results are doubtful; see the notes after them.", "values": {"magnetic_order": "antiferromagnetic", "kind_of_order_is_decided_in_this_method": true, "net_moment_μB_per_formula_unit": 0.0, "site_moments_μB": {"Cr": [2.5, -2.5]}, "with_spin_orbit": {"sizes_of_spin_moments_μB": {"Cr": 2.5}}, "without_it_on_the_same_k_points": {"sizes_of_spin_moments_μB": {"Cr": 2.5}}, "list_of_orders": [{"order": "the ground state's order (spins opposed in all of the Cr–Cr pairs at 2.75 Å, all at 4.15 Å and all at 4.70 Å)", "energy_meV_per_magnetic_atom": -231}, {"order": "spins opposed in all of the Cr–Cr pairs at 2.75 Å, none at 4.15 Å and all at 4.70 Å", "energy_meV_per_magnetic_atom": -219}, {"order": "spins opposed in half of the Cr–Cr pairs at 2.75 Å, none at 4.15 Å and half at 4.70 Å", "energy_meV_per_magnetic_atom": -147}, {"order": "spins opposed in all of the Cr–Cr pairs at 2.75 Å, none at 4.15 Å and none at 4.70 Å", "energy_meV_per_magnetic_atom": -130}, {"order": "parallel spins", "energy_meV_per_magnetic_atom": 0}]}, "structure": {"cell": {"a": 5.458, "b": 8.704, "c": 9.434}, "sites": [["Mo", "4a", 0, 0, 0], ["Cr", "8c", 0, 0.244, 0.3317], ["Ir", "4a", 0, 0, 0.5026], ["Ir", "8b", 0.25, 0.25, 0.0815], ["Ir", "8d", 0.247, 0, 0.7581]], "relaxed_in": "r²SCAN", "starting_structure": "a calculated one from the Alexandria database"}, "ground_state": {"method": "r²SCAN", "program": "dft", "energy_above_hull_meV_per_atom": 36}, "notes_on_the_results": {"notes": ["By their coarse meshes of k-points, the list's energies can be several meV off.", "Spins are opposed in all of the Cr–Cr pairs at 2.73 Å. The spins form alternating (111) layers, 2.1 Å apart.", "This is the lowest state found from ten collinear starts. The list's distances and energies, per Cr, are from rougher runs with fewer k-points, on the structure relaxed from parallel spins. With the two compared states relaxed and with the full k-points, this state lies 248 meV per Cr below parallel spins. The list leaves out further states, from −117 up."]}}